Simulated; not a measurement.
{"material": "amorphous In₆₆Sn₃₄ oxide", "nominal_atomic_percent": {"In": 24.72, "O": 62.55, "Sn": 12.73}, "how_its_cells_were_made": "The learned potential PET-MAD-S 1.6 cooled 6 melts of about 98 atoms (starting temperature 3600 to 4200 K) at 80 to 92 K/ps, with its pressure corrected to DFT's, to 45% of their starting temperature, and then to 300 K in a few ps. VASP, in r²SCAN+rVV10 without spin, then relaxed each glass's atoms and volume at 0 K. Springs kept the hot anions from pairing. So fast a quench leaves more disorder than a real glass has, and the composition may really crystallise or unmix.", "cell": "Number 6 of 6. One cell's values scatter about the glass's.", "atoms_in_the_cell": {"In": 24, "O": 60, "Sn": 12}, "structure": {"method": "A learned potential's quench, last relaxed in r²SCAN+rVV10 by our DFT code.", "cubic_cell_side_angstrom": 10.887, "positions_angstrom": {"In": [[9.63, 4.89, 5.59], [8.42, 0.53, 1.17], [6.22, 8.87, 1.74], [9.85, 5.52, 9.27], [6.22, 2.88, 0.98], [1.21, 2.84, 0.36], [9.75, 2.35, 3.39], [0.74, 10.44, 1.42], [9.37, 9.03, 3.37], [4.93, 10.74, 6.8], [1.72, 0.65, 8.9], [4.2, 4.15, 5.29], [1.8, 4.37, 2.93], [9.27, 8.38, 10.3], [1.61, 6.21, 5.61], [7.45, 8.22, 6.58], [5.5, 8.29, 9.37], [1.86, 7.95, 8.39], [9.83, 5.69, 2.37], [9.54, 1.92, 6.59], [6.82, 4.97, 7.29], [3.84, 7.35, 3.19], [3.71, 10.57, 0.59], [1.8, 1.88, 5.77]], "O": [[7.3, 1.61, 10.59], [5.23, 6.08, 5.24], [0.77, 9.77, 8.5], [0.27, 4.01, 9.76], [8.98, 0.34, 7.74], [4.34, 9.7, 2.58], [2.25, 4.01, 6.27], [5.61, 9.01, 5.71], [8.38, 1.5, 4.85], [6.08, 3.86, 4.29], [0.73, 8.17, 6.4], [10.81, 2.82, 5.14], [0.19, 5.64, 4.3], [7.71, 10.0, 2.51], [5.84, 7.15, 2.83], [2.86, 3.9, 1.12], [5.23, 6.39, 10.31], [3.49, 1.16, 10.0], [10.47, 8.6, 1.14], [3.03, 2.61, 4.12], [0.69, 2.14, 7.7], [6.61, 4.84, 1.65], [8.57, 3.72, 6.97], [3.02, 5.51, 4.05], [0.82, 5.9, 1.66], [7.28, 7.89, 10.88], [7.87, 2.25, 2.28], [9.0, 8.23, 8.11], [5.48, 9.79, 10.84], [3.31, 1.3, 7.37], [2.84, 0.02, 5.06], [3.25, 6.86, 1.3], [5.97, 1.32, 8.07], [7.77, 5.29, 9.12], [9.1, 5.86, 0.39], [0.18, 3.35, 2.13], [2.09, 9.28, 0.17], [8.48, 7.11, 3.11], [3.82, 8.94, 7.97], [8.99, 9.14, 5.47], [2.38, 6.46, 9.85], [2.97, 8.05, 4.94], [2.93, 3.81, 9.21], [6.56, 9.67, 8.13], [7.85, 6.15, 5.75], [0.31, 0.02, 5.92], [6.0, 7.0, 7.7], [0.64, 9.13, 3.35], [2.91, 6.48, 7.2], [5.31, 0.96, 4.96], [5.09, 3.83, 7.22], [8.69, 4.45, 3.68], [5.35, 1.6, 2.38], [0.1, 7.3, 9.7], [0.05, 5.43, 7.35], [10.07, 0.45, 2.46], [2.46, 0.73, 1.98], [0.62, 1.0, 10.68], [8.72, 10.34, 10.32], [5.21, 3.7, 10.27]], "Sn": [[4.47, 2.52, 8.7], [7.42, 0.32, 9.05], [1.5, 9.48, 5.05], [4.45, 7.53, 6.43], [3.68, 5.21, 10.71], [3.85, 0.75, 3.46], [7.1, 5.88, 0.04], [1.37, 7.4, 0.54], [1.35, 4.05, 8.05], [6.7, 1.98, 3.97], [10.14, 9.59, 7.13], [6.97, 5.75, 3.82]]}}, "density": {"method": "The volume that VASP's r²SCAN+rVV10 gave after the learned potential's quench.", "known_error": "It was 4% from the measured density (root mean square) in 45 oxide glasses and dense films.", "g_per_cm3": 6.61}, "thermal_conductivity": {"method": "Calculated by the harmonic theory of Allen and Feldman, in r²SCAN+rVV10 without spin, by our plane-wave PAW DFT code. That relaxed the cell's atoms again at its volume, to 0.003 eV/Å, and found its force constants by perturbation theory, at 500 eV and Γ. They were interpolated to 4×4×4 wavevectors, with the long-ranged forces of the Born charges. A mode's diffusivity sums its couplings to the others by the heat flux, and we gave that sum's delta function a Gaussian's standard deviation of 1 meV, which is four spacings of the lower half of the modes. The modes have Bose–Einstein statistics, and the structure is frozen at every temperature. Anharmonicity, the long free paths of sound waves, any electrons' heat and a film's interfaces are left out.", "known_error": "It usually reads low, and it failed its check on films. For about 55 bulk oxide glasses at room temperature, it gave a median 0.8 of the measured value, and 0.65 to 1.1 for eight in ten. About a quarter of those were measured as diffusivities, which we multiplied by our own heat capacities. For 19 oxide and nitride films the median was 0.8 too, but that range was 0.5 to 1.6, and it predicted the changes between one laboratory's films no better than assuming none. In–Zn and In–Ga–Zn oxides read 0.45 to 0.75, and no oxide of Hf or Zr could be checked. Other temperatures are nearly unchecked, and the cold values can be much lower still, as Si₃N₄'s was at 100 K.", "at_300_k_w_per_m_k": 0.781, "along_x_y_and_z_at_300_k_w_per_m_k": [0.829, 0.725, 0.79], "by_temperature_w_per_m_k": {"100 K": 0.441, "150 K": 0.575, "200 K": 0.67, "250 K": 0.736, "300 K": 0.781, "400 K": 0.837, "500 K": 0.867, "600 K": 0.885}}, "dielectric_response": {"method": "Perturbation theory in r²SCAN+rVV10 by our DFT code, on a shifted 2×2×2 mesh, with the ions' part from the harmonic modes at Γ. One soft mode can dominate that part in a cell.", "known_error": "These weren't themselves checked against measurements. In 356 oxide cells both constants were a median 2% above those of a method in VASP, whose static constant erred by about 25% against measured oxides. That one was 1.6 to 1.8 times too high for five of nine films with much La or Zr, and only 0.4 to 0.6 of the four highest measured constants, those of Nb₂O₅, SrTa₂O₆, LaLuO₃ and a bismuth borate.", "electronic_dielectric_constant": 4.31, "static_dielectric_constant": 20.9, "mean_born_charges_e": {"In": 3.28, "O": -2.11, "Sn": 4.0}}, "run_times": ["r²SCAN+rVV10 relaxation, perturbation theory with a field and Allen–Feldman sums in our DFT code (96 atoms): 688 s on 16 vCPUs (AMD EPYC)."]}